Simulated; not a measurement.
{"formula": "K2SnF6·H2O", "space_group": "Fddd", "property": "effective masses", "method": {"name": "r²SCAN without spin–orbit coupling or phonons, as the bare bands' conductivity masses, averaged over each edge's carriers at 300 K", "program": "The DFT code and BoltzTraP2 26.3.1", "known_error": "We have no test on bands as narrow as its holes', whose masses depend strongly on the functional, and whose real carriers often hop as small polarons, while in our tests the electrons' masses of 12 semiconductors were 8% off HSE06's."}, "notes": ["A carrier's mass is the harmonic mean over directions.", "The distance to the next band is the least at one k-point, among the states within 0.1 eV of the edge.", "A density-of-states mass gives the effective density of states at 300 K, and can lie under the conductivity mass where a band isn't parabolic.", "Values are capped at 50 mₑ. A heavier mass is only rough, and the interpolation's noise can make it far too light.", "The remaining notes are on the crystal's structure and ground state.", "A real form can lie above another if it is made at high pressure or temperature. DFT can also misrank two forms, as r²SCAN puts rutile above anatase, and hcp Co above bcc.", "The gap of a halide in r²SCAN is typically 25 to 35% too narrow, by our tests."], "values": {"electron_mass_mₑ": 0.74, "electron_masses_by_direction_mₑ": {"along b": 0.69, "along a": 0.76, "along c": 0.76}, "electron_density_of_states_mass_mₑ": 0.72, "effective_density_of_conduction_states_at_300_K_per_cm3": 1.5e+19, "conduction_bottom_at": "Γ", "distance_to_the_next_conduction_band_eV": 0.85, "hole_mass_mₑ": "over 50", "hole_masses_by_direction_mₑ": {"along c": "over 50", "along a": "over 50", "along b": "over 50"}, "hole_density_of_states_mass_mₑ": 31, "effective_density_of_valence_states_at_300_K_per_cm3": 4.3e+21, "valence_top_at": "Γ", "distance_to_the_next_valence_band_eV": 0.0}, "structure": {"origin_choice": 2, "cell": {"a": 12.348, "b": 13.267, "c": 17.606}, "sites": [["K", "16e", 0.3425, 0.125, 0.125], ["K", "16g", 0.125, 0.125, 0.4989], ["Sn", "16f", 0.125, 0.4053, 0.125], ["O", "16g", 0.125, 0.125, 0.0273], ["H", "32h", 0.12, 0.0668, 0.0599], ["F", "32h", 0.0166, 0.296, 0.1267], ["F", "32h", 0.0158, 0.0125, 0.6368], ["F", "32h", 0.0983, 0.3358, 0.7357]], "relaxed_in": "r²SCAN", "starting_structure": "a calculated one from the Materials Project"}, "ground_state": {"method": "r²SCAN", "program": "dft", "energy_above_hull_meV_per_atom": 42, "magnetic_order": "none"}, "notes_on_the_results": {"notes": ["Holes, whose edge lies at Γ: 290 mₑ along c, 510 along a and 610 along b, with a harmonic mean of 420. Their density-of-states mass, with all bands and valleys, is 30.9 mₑ. At the edge's own wavevector, the next band lies 0.02 eV lower. Among the states within 0.1 eV of the edge, that vertical distance falls to zero.", "The remaining notes are on the crystal's structure and ground state.", "Another structure of this formula, one from the Materials Project in space group C2/c, lies 34 meV per atom below the crystal."]}, "run_times": {"this_property": ["r²SCAN single point with band energies, 5 runs (48 atoms, 16 k-points): from 16 s (bands at 18 k-points) to 2.4 min (bands at 320 k-points) on 16 vCPUs (AMD EPYC), summing to 5.2 min.", "r²SCAN single point with band energies (48 atoms, 16 k-points, bands at 1 k-point): 28 s on 4 vCPUs (AMD EPYC).", "BoltzTraP2, band interpolation and Boltzmann transport (48 atoms, 5 bands, 177 irreducible k-points): 3 s on 4 vCPUs (Intel Xeon).", "Together these used 86 vCPU-minutes."]}}